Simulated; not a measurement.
{"formula": "Y3Mg3Pd2Ag", "space_group": "P-62m", "property": "electric field gradients and quadrupole couplings", "method": {"name": "r²SCAN", "program": "our DFT code", "known_error": "In our tests on 74 crystals, 83 quadrupole couplings of various elements lay typically 10% from the measured ones, and within 25% four times in five, though small ones can be far off."}, "notes": ["The gradients are for atoms at rest. Vzz is the tensor's principal value of largest size. A coupling is the size of eQVzz/h, for the isotope's tabulated quadrupole moment Q (Stone, IAEA, INDC(NDS)-0833, 2021).", "The gradient at Pd is what is left of large parts that cancel. In our repeats of gradients over 0.3 × 10²¹ V/m² that passed our other checks, our DFT code's and VASP's sizes differed by over a quarter at 3 of 36 sites of Pd and 12 of 55 of Pt."], "caution": "Some of these results are doubtful; see the notes after them.", "values": {"sites": {"Y": {"Vzz_1e21_V_per_m2": 3.3, "asymmetry": 0.48}, "Mg": {"Vzz_1e21_V_per_m2": 0.15, "asymmetry": 0.92, "Vzz_axis": "along c", "isotope": "25Mg", "quadrupole_coupling_size_MHz": 0.711, "highest_NQR_line_MHz": 0.19}, "Pd": {"Vzz_1e21_V_per_m2": 8.1, "asymmetry": 0.0, "isotope": "105Pd", "quadrupole_coupling_size_MHz": 129, "highest_NQR_line_MHz": 38.8}, "Ag": {"Vzz_1e21_V_per_m2": 2.18, "asymmetry": 0.0}}}, "structure": {"cell": {"a": 7.564, "c": 4.027}, "sites": [["Y", "3f", 0.4182, 0, 0], ["Mg", "3g", 0.7503, 0, 0.5], ["Pd", "2d", "1/3", "2/3", 0.5], ["Ag", "1a", 0, 0, 0]], "relaxed_in": "r²SCAN", "starting_structure": "a calculated one from the Open Quantum Materials Database"}, "ground_state": {"method": "r²SCAN", "program": "our DFT code", "energy_above_hull_meV_per_atom": 4, "magnetic_order": "none"}, "notes_on_the_results": {"notes": ["At Mg, a coarser mesh of k-points changes the gradient by 11%.", "At Y, Pd and Ag, a coarser mesh of k-points may change the gradient by up to a quarter, or by 0.04 × 10²¹ V/m² where it is small.", "Where the asymmetry is near 1, Vzz's sign and axis say little."]}, "run_times": {"this_property": ["Our DFT code, r²SCAN single point with electric field gradients (9 atoms, 2,420 k-points): 18 s on 16 vCPUs (AMD EPYC).", "Our DFT code, r²SCAN single point with electric field gradients (9 atoms, 1,296 k-points): 45 s on 4 vCPUs (AMD EPYC).", "Together these used 7.8 vCPU-minutes."]}}